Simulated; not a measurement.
{"formula": "ZnBr2", "space_group": "I4_1/acd", "property": "point defect", "of": {"defect": "Mn on Zn's site"}, "method": {"name": "DD-RSH-CAM supercell at one k-point, with the atoms held where r²SCAN+rVV10 left them after a search in PBEsol, and corrected for its size", "program": "VASP 6.6.1, with our DFT code for the band gap and the permittivities, and pydefect 0.10.1 for the correction", "known_error": "Only four levels of V to Ni in semiconductors were checked, which were 0.5 eV from measured ones on average and up to 1.2."}, "notes": ["Charges from +3 to −3 were calculated, in a supercell of 48 atoms whose images lie 11.2 Å apart. There, at one mean-value k-point, away from Γ, VASP relaxed 43 defect structures with PBEsol, and then, with r²SCAN+rVV10, the best at each charge that the defect held. A relaxation stops, often at its first step in the second functional, once it is predicted to gain under 4 meV more in the first or 8 meV in the second, and that gain is counted. One that runs out of steps may have up to 50 meV left. The size correction (after Kumagai and Oba) uses a static permittivity of 4.9 to 5.4 by axis.", "Where Mn has a partly filled d or f shell, its levels are less sure, since its structures and spins come from semilocal functionals, and a hybrid too can misplace such a shell.", "Only the nearest neighbours are listed, so longer bonds may be left out.", "The remaining notes are on the crystal's structure and ground state.", "The gap of a halide in r²SCAN+rVV10 is typically 25 to 35% too narrow, by our tests."], "caution": "Some of these results are doubtful; see the notes after them.", "values": {"host_band_gap_eV": 6.15, "stable_charges": [1, 0, -2], "transition_levels": [{"charges": "+1/0", "above_valence_band_eV": 0.03, "below_conduction_band_eV": 6.12}, {"charges": "0/-2", "above_valence_band_eV": 5.7, "below_conduction_band_eV": 0.45}]}, "structure": {"origin_choice": 2, "cell": {"a": 11.204, "c": 21.837}, "sites": [["Zn", "32g", 0.1159, 0.1244, 0.3128], ["Br", "16d", 0, 0.25, 0.0042], ["Br", "16e", 0.2429, 0, 0.25], ["Br", "32g", 0.0082, -0.0015, 0.8755]], "relaxed_in": "r²SCAN+rVV10", "starting_structure": "a measured one from the Crystallography Open Database"}, "ground_state": {"method": "r²SCAN+rVV10", "program": "our DFT code", "energy_above_hull_meV_per_atom": 0, "magnetic_order": "none"}, "notes_on_the_results": {"notes": ["VASP then ran DD-RSH-CAM on five of the defect's structures and on the perfect cell, with the atoms held. Those are the states that were stable in r²SCAN or might become so, with any other spin that lay lowest in PBEsol but that neither of the two could hold, and the hybrid hasn't tested any other charge. The valence-band top is the perfect cell's highest level, moved by r²SCAN's step from its k-point to the true top, and the gap of 6.2 eV is DD-RSH-CAM's by our DFT code. DD-RSH-CAM's share of exact exchange falls from 100% at short range to 29% at long range, which is the inverse of the crystal's electronic permittivity, and is half way between at 0.4 Å.", "As the Fermi level rises through the gap, the defect's charge goes from +1 to 0, then −2. (+1/0) lies 0.03 eV above the valence-band top and 6.12 eV below the conduction-band bottom. (0/−2) lies 5.70 eV above the valence-band top and 0.45 eV below the conduction-band bottom. It takes more than one electron at once (negative U), and there the charge −1 lies 0.25 eV higher.", "Counting from the valence-band top, the study from r²SCAN+rVV10's energies, in HSE06's gap of 4.5 eV, has (+1/0) at 0.31 eV; (0/−2) at 4.44 eV. That puts (+1/0) 4.20 eV and (0/−2) 0.08 eV below HSE06's conduction-band bottom.", "At a charge of +1, with four unpaired electrons and 87% of the atoms' spin on one Mn, it has 4 Br at 2.40 to 2.43 Å, where Zn had 4 Br at 2.41 Å. At a charge of 0, with five unpaired electrons and 99% of the atoms' spin on one Mn, it has 4 Br at 2.51 Å, where Zn had 4 Br at 2.41 Å. At a charge of −2, with five unpaired electrons and 98% of the atoms' spin on one Mn, it has 4 Br at 2.53 to 2.67 Å and 3 Zn at 2.87 to 3.04 Å, where Zn had 4 Br at 2.41 Å, and lies 0.3 Å off the site, and one Zn atom has moved 0.9 Å towards the defect's site.", "In DD-RSH-CAM some of the charge is in a band at a charge of −3, so that state is left out.", "The level (+1/0) lies so near the valence-band top that the charge +1 may not be stable. In the study in r²SCAN, the last hole at a charge of +1 is bound hardly more deeply, if at all, than one that traps itself in the perfect crystal, which gains 0.34 eV with its self-interaction avoided. So it may belong or pass to the host, and that charge may not be stable.", "Another form of this crystal is 1 meV per atom lower, so this one may be unstable to a distortion that this supercell can't hold."]}, "run_times": {"this_property": ["Our DFT code, r²SCAN DFPT permittivity and Born charges with their ground state (48 atoms, 2×2×2 k-mesh, further k-points of its own for the field's response): 49 s on 16 vCPUs (AMD EPYC).", "Our DFT code, RPA@r²SCAN dielectric matrix at one q-point with its ground state (48 atoms, 1 k-point, 5,718 empty bands, 100 eV screening cutoff): 32 min on 16 vCPUs (Intel Xeon).", "Our DFT code, DD-RSH-CAM single point (48 atoms, 9 k-points): 6.7 min on 32 vCPUs (Intel Xeon).", "Our DFT code, r²SCAN single point (48 atoms, 2×2×2 k-mesh): 24 s on 4 vCPUs (AMD EPYC).", "Our DFT code, r²SCAN single point (48 atoms, 32 k-points): 14 s on 16 vCPUs (AMD EPYC).", "Our DFT code, r²SCAN single point with band energies, 3 runs (48 atoms): from 7 s (2×2×2 k-mesh, bands at 3 k-points) to 24 s (2×2×2 k-mesh, bands at 20 k-points) on 16 vCPUs (AMD EPYC), summing to 40 s.", "Our DFT code, HSE06 single point (48 atoms, 9 k-points): 2.9 min on 32 vCPUs (Intel Xeon).", "Our DFT code, r²SCAN DFPT Γ-point phonons, permittivity and Born charges with their ground state (48 atoms, 2×2×2 k-mesh, further k-points of its own for the field's response): 82 s on 16 vCPUs (AMD EPYC).", "pydefect, finite-size charge corrections, 49 runs: 1 to 4 s each on 4 vCPUs, summing to 1.9 min.", "Its runs, timed or not, include those on the perfect crystal, and the semilocal search for the defect's structures."]}}